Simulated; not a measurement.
{"formula": "BaMgGa", "space_group": "P-62m", "property": "relaxed structure and formation energy", "method": {"name": "r²SCAN", "program": "dft", "known_error": "On alloys and other crystals with few anions or none in our tests, it missed measured formation enthalpies by 0.05 eV per atom and volumes by 1.5% on average. Its competing phases and elements may have used any of our builds. Put on one zero, their energies agreed within 0.13 meV per atom in nine of ten, but about one magnetic run in fifty ended in another state."}, "notes": ["The hull is built from a list of measured and predicted phases of these elements, in the same method. Most of those were relaxed by a learned potential and then loosely by DFT, which in a few left the potential's cell as it was.", "The states at the Fermi level are averaged over about 0.1 eV.", "A label such as Ga1 counts that element's sites, in the structure's order.", "The formation energy is relative to bcc Ba, hcp Mg and α-Ga."], "caution": "Some of these results are doubtful; see the notes after them.", "values": {"formation_energy_eV_per_atom": -0.298, "energy_above_hull_meV_per_atom": 74, "cohesive_energy_eV_per_atom": 2.49, "band_gap_eV": 0.0, "states_at_fermi_level_per_eV_per_atom": 0.42, "unenhanced_sommerfeld_coefficient_mJ_per_K2_per_mol_of_atoms": 0.99, "density_g_per_cm3": 4.21, "volume_Å3_per_atom": 30.42, "magnetic_order": "antiferromagnetic", "kind_of_order_is_decided_in_this_method": true, "net_moment_μB_per_formula_unit": 0.0, "dimensions_of_bonding": 3, "is_polar": false, "nearest_neighbours_Å": {"Mg–Ga": 3.03, "Ba–Ga": 3.41}, "neighbours": {"Ba": "5 Ga (4 at 3.41 and 1 at 3.44 Å) and 6 Mg (2 at 3.71 and 4 at 3.83 Å)", "Mg": "4 Ga (2 at 3.03 and 2 at 3.22 Å), 2 Mg at 3.21 Å and 6 Ba (2 at 3.71 and 4 at 3.83 Å)", "Ga1": "6 Mg at 3.03 Å and 3 Ba at 3.44 Å", "Ga2": "3 Mg at 3.22 Å and 6 Ba at 3.41 Å"}, "lowest_mixture_of_other_formulas": [{"formula": "BaMg2Ga2", "space_group": "I4/mmm", "share_of_atoms": 0.469, "formation_energy_eV_per_atom": -0.389, "structure_is_from": "OQMD"}, {"formula": "Ba8Ga7", "space_group": "P2_13", "share_of_atoms": 0.312, "formation_energy_eV_per_atom": -0.468, "structure_is_from": "the Materials Project"}, {"formula": "BaMg2", "space_group": "P6_3/mmc", "share_of_atoms": 0.219, "formation_energy_eV_per_atom": -0.097, "structure_is_from": "the Materials Project"}], "energy_above_that_mixture_meV_per_atom": 52}, "structure": {"cell": {"a": 8.119, "c": 4.797}, "sites": [["Ba", "3f", 0.4235, 0, 0], ["Mg", "3g", 0.7716, 0, 0.5], ["Ga", "1a", 0, 0, 0], ["Ga", "2d", "1/3", "2/3", 0.5]], "relaxed_in": "r²SCAN", "before_relaxation": {"source": "a calculated one from the Alexandria database", "space_group": "P-62m", "cell": {"a": 8.49, "c": 4.495}, "sites": [["Ba", "3f", 0.4187, 0, 0], ["Mg", "3g", 0.7691, 0, 0.5], ["Ga", "1a", 0, 0, 0], ["Ga", "2d", "1/3", "2/3", 0.5]]}}, "notes_on_the_results": {"notes": ["DFT reaches this structure both by itself and after a learned potential has taken the relaxation's first steps. No distortion of lower symmetry was looked for, except any that an order of spins or orbitals brings, so the crystal may be unstable against one.", "The crystal lies 74 meV per atom above another structure of this formula, one from OQMD in space group P4/nmm. That structure has a formation energy of −0.372 eV per atom and 30.8 Å³ per atom, and is listed with 6 atoms in its primitive cell. On its own mesh of k-points, that structure's gap is zero in r²SCAN.", "DFT often gives a metal weak moments that the real one lacks, so this one's may not be real."]}, "run_times": {"relaxation_and_ground_state": ["The learned potential PET-MAD, first guess at the structure, which DFT may not use (9 atoms): 12 s on 4 vCPUs (AMD EPYC).", "r²SCAN single point, 18 runs (9 atoms): from 5 s (225 k-points, light settings) to 36 s (360 k-points, spin-polarised) on 4 vCPUs (AMD EPYC), summing to 4.5 min.", "r²SCAN single point, 17 runs (18 atoms, spin-polarised): from 6 s (5×5×5 k-mesh, light settings) to 87 s (144 k-points, light settings) on 16 vCPUs, summing to 5.2 min.", "r²SCAN relaxation, 7 runs: from 8 s (9 atoms, 96 k-points, spin-polarised, 4 steps) to 27 s (18 atoms, 100 k-points, spin-polarised, 2 steps) on 16 vCPUs, summing to 1.9 min.", "r²SCAN single point with band energies (18 atoms, 6×6×6 k-mesh, bands at 58 k-points, spin-polarised): 34 s on 16 vCPUs (AMD EPYC).", "Together these used 2.4 vCPU-hours."]}}